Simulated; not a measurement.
{"series": "Short-range repulsion between Cd and another atom", "what_changes": "the other atom's element", "about": "These values are gathered from the members' own records, and the series may have further members that aren't given here. A pair of members is compared in the methods that have both. The methods disagree on it if two put it in opposite orders, each by more than any stated margin, and it's otherwise too close to tell if one is within that margin. Signs are counted likewise. A percentage is null where the mean size is within the margin. Agreement between methods doesn't show that they're right.", "quantities": [{"quantity": "the closest approach at 10 eV, in Å", "methods_and_checks": [{"for": ["H", "He", "Li", "Be", "B", "C", "N", "O", "F", "Ne", "Na", "Mg", "Al", "Si", "P", "S", "Cl", "Ar", "K", "Ca", "Ti", "V", "Mn", "Fe", "Co", "Ni", "Cu", "Zn", "Ga", "Ge", "As", "Se", "Br", "Kr", "Rb", "Sr", "Y", "Zr", "Nb", "Mo", "Ru", "Rh", "Pd", "Ag", "Cd", "In", "Sn", "Sb", "Te", "I", "Xe", "Cs", "Ba", "La", "Lu", "Hf", "Ta", "W", "Re", "Os", "Ir", "Pt", "Au", "Hg", "Tl", "Bi"], "about": "All-electron calculations in PySCF, spin-unrestricted, with scalar relativity (spin-free X2C), Gaussian nuclei, density fitting and no spin–orbit coupling. The basis is Dyall's uncontracted all-electron triple-zeta one, to which we added even-tempered diffuse functions, and d and f functions in its gaps. It has no counterpoise correction. Of the functionals, r²SCAN is the main one, and only ωB97M-V has a term for dispersion. At each distance r²SCAN searched the spins and the numbers of filled σ, π, δ and φ orbitals, in the like double-zeta basis, with real orbitals and the symmetry C2v. It moved one electron at a time, tried the neighbouring distances' configurations and orbitals, and tried opposite spins on the two atoms. The other methods ranked up to twelve of its configurations within 2 eV of its lowest, in that basis. Its own lowest few and each of theirs were then run in the triple-zeta basis, where each method gives its lowest. They all start from r²SCAN's orbitals, so they can miss a state that it puts higher or lacks, as where Hartree–Fock would part the two spins further, or slide into another of the same symmetry. No solution's stability was tested, so one may be a saddle point, and too high. For each free atom, up to eight within 2 eV were run in every method. A d-block atom was also run from every high-spin filling of its s and d orbitals, and of their hybrids. Under about 100 eV, Hartree–Fock then made a like search of its own for the pair, and gives the lower of its two results. MP2 and CCSD(T) weren't run on that search's states. The turning point of a head-on collision with that energy in the centre-of-mass frame, by interpolating each method's energies. MP2 and CCSD(T) freeze the inner shells of heavy pairs. Hartree–Fock has no correlation, so it's also tallied apart. Pairs of noble gases missed our check against 26 curves of 14 pairs, which were fitted to the scattering of fast beams between 1954 and 1974, and mostly come from one review (Leonas, Sov. Phys. Usp. 15, 266 (1973)). At the middles of those curves, from 0.4 to 78 eV, r²SCAN's closest approach is off by a mean 5.4% (the mark was 5%, the signed mean is +3.7% and the worst 13%), CCSD(T)'s by 5.4% and the ZBL formula's by 9.7%. In its changes between pairs, of a mean 0.61 Å, r²SCAN is off by 21% (the mark was a third), with the right sign in 219 of the 222 over 0.1 Å. Other pairs are unchecked."}, {"for": ["Tc"], "about": "All-electron calculations in PySCF, spin-unrestricted, with scalar relativity (spin-free X2C), Gaussian nuclei, density fitting and no spin–orbit coupling. The basis is Dyall's uncontracted all-electron triple-zeta one, to which we added even-tempered diffuse functions, and d and f functions in its gaps. It has no counterpoise correction. Of the functionals, r²SCAN is the main one, and only ωB97M-V has a term for dispersion. At each distance r²SCAN searched the spins and the numbers of filled σ, π, δ and φ orbitals, in the like double-zeta basis, with real orbitals and the symmetry C2v. It moved one electron at a time, tried the neighbouring distances' configurations and orbitals, and tried opposite spins on the two atoms. The other methods ranked up to twelve of its configurations within 2 eV of its lowest, in that basis. Its own lowest few and each of theirs were then run in the triple-zeta basis, where each method gives its lowest. They all start from r²SCAN's orbitals, so they can miss a state that it puts higher or lacks, as where Hartree–Fock would part the two spins further, or slide into another of the same symmetry. No solution's stability was tested, so one may be a saddle point, and too high. For each free atom, up to eight within 2 eV were run in every method. A d-block atom was also run from every high-spin filling of its s and d orbitals, and of their hybrids. Under about 100 eV, Hartree–Fock then made a like search of its own for the pair, and gives the lower of its two results. MP2 and CCSD(T) weren't run on that search's states. Since r²SCAN doesn't keep Tc's d⁵s², every method, with MP2 and CCSD(T), was also run under about 15 eV from the free atoms' Hartree–Fock orbitals, with Tc in that state and any spins opposed, and gives its lowest result. The turning point of a head-on collision with that energy in the centre-of-mass frame, by interpolating each method's energies. MP2 and CCSD(T) freeze the inner shells of heavy pairs. Hartree–Fock has no correlation, so it's also tallied apart. Pairs of noble gases missed our check against 26 curves of 14 pairs, which were fitted to the scattering of fast beams between 1954 and 1974, and mostly come from one review (Leonas, Sov. Phys. Usp. 15, 266 (1973)). At the middles of those curves, from 0.4 to 78 eV, r²SCAN's closest approach is off by a mean 5.4% (the mark was 5%, the signed mean is +3.7% and the worst 13%), CCSD(T)'s by 5.4% and the ZBL formula's by 9.7%. In its changes between pairs, of a mean 0.61 Å, r²SCAN is off by 21% (the mark was a third), with the right sign in 219 of the 222 over 0.1 Å. Other pairs are unchecked."}], "members": [{"member": "H", "r²SCAN": 0.954, "LDA": 0.949, "PBE0": 0.959, "ωB97M-V": 0.957, "Hartree–Fock": 0.972, "MP2": 0.958, "CCSD(T)": 0.958}, {"member": "He", "r²SCAN": 1.198, "LDA": 1.181, "PBE0": 1.199, "ωB97M-V": 1.2, "Hartree–Fock": 1.212, "MP2": 1.199, "CCSD(T)": 1.2}, {"member": "Li", "r²SCAN": 1.31, "LDA": 1.294, "PBE0": 1.316, "ωB97M-V": 1.314, "Hartree–Fock": 1.339, "MP2": 1.319, "CCSD(T)": 1.317}, {"member": "Be", "r²SCAN": 1.359, "LDA": 1.348, "PBE0": 1.37, "ωB97M-V": 1.382, "Hartree–Fock": 1.393, "MP2": 1.37, "CCSD(T)": 1.384}, {"member": "B", "r²SCAN": 1.334, "LDA": 1.319, "PBE0": 1.344, "ωB97M-V": 1.353, "Hartree–Fock": 1.374, "MP2": 1.341, "CCSD(T)": 1.355}, {"member": "C", "r²SCAN": 1.325, "LDA": 1.3, "PBE0": 1.331, "ωB97M-V": 1.337, "Hartree–Fock": 1.385, "MP2": 1.33, "CCSD(T)": 1.338}, {"member": "N", "r²SCAN": 1.353, "LDA": 1.322, "PBE0": 1.357, "ωB97M-V": 1.362, "Hartree–Fock": 1.434, "MP2": 1.358, "CCSD(T)": 1.366}, {"member": "O", "r²SCAN": 1.315, "LDA": 1.287, "PBE0": 1.321, "ωB97M-V": 1.322, "Hartree–Fock": 1.385, "MP2": 1.309, "CCSD(T)": 1.324}, {"member": "F", "r²SCAN": 1.343, "LDA": 1.324, "PBE0": 1.346, "ωB97M-V": 1.347, "Hartree–Fock": 1.371, "MP2": 1.343, "CCSD(T)": 1.349}, {"member": "Ne", "r²SCAN": 1.491, "LDA": 1.475, "PBE0": 1.493, "ωB97M-V": 1.494, "Hartree–Fock": 1.502, "MP2": 1.495, "CCSD(T)": 1.495}, {"member": "Na", "r²SCAN": 1.559, "LDA": 1.542, "PBE0": 1.564, "ωB97M-V": 1.566, "Hartree–Fock": 1.584, "MP2": 1.563, "CCSD(T)": 1.564}, {"member": "Mg", "r²SCAN": 1.607, "LDA": 1.593, "PBE0": 1.619, "ωB97M-V": 1.624, "Hartree–Fock": 1.633, "MP2": 1.613, "CCSD(T)": 1.619}, {"member": "Al", "r²SCAN": 1.582, "LDA": 1.562, "PBE0": 1.591, "ωB97M-V": 1.593, "Hartree–Fock": 1.614, "MP2": 1.586, "CCSD(T)": 1.591}, {"member": "Si", "r²SCAN": 1.555, "LDA": 1.534, "PBE0": 1.563, "ωB97M-V": 1.566, "Hartree–Fock": 1.606, "MP2": 1.555, "CCSD(T)": 1.566}, {"member": "P", "r²SCAN": 1.566, "LDA": 1.539, "PBE0": 1.571, "ωB97M-V": 1.571, "Hartree–Fock": 1.633, "MP2": 1.566, "CCSD(T)": 1.578}, {"member": "S", "r²SCAN": 1.531, "LDA": 1.506, "PBE0": 1.536, "ωB97M-V": 1.537, "Hartree–Fock": 1.589, "MP2": 1.524, "CCSD(T)": 1.539}, {"member": "Cl", "r²SCAN": 1.557, "LDA": 1.538, "PBE0": 1.56, "ωB97M-V": 1.563, "Hartree–Fock": 1.589, "MP2": 1.558, "CCSD(T)": 1.567}, {"member": "Ar", "r²SCAN": 1.699, "LDA": 1.673, "PBE0": 1.702, "ωB97M-V": 1.705, "Hartree–Fock": 1.734, "MP2": 1.7, "CCSD(T)": 1.707}, {"member": "K", "r²SCAN": 1.737, "LDA": 1.712, "PBE0": 1.747, "ωB97M-V": 1.749, "Hartree–Fock": 1.795, "MP2": 1.752, "CCSD(T)": 1.757}, {"member": "Ca", "r²SCAN": 1.738, "LDA": 1.716, "PBE0": 1.757, "ωB97M-V": 1.771, "Hartree–Fock": 1.81, "MP2": 1.767, "CCSD(T)": 1.78}, {"member": "Ti", "r²SCAN": 1.672, "LDA": 1.638, "PBE0": 1.684, "ωB97M-V": 1.701, "Hartree–Fock": 1.762, "MP2": 1.69, "CCSD(T)": 1.702}, {"member": "V", "r²SCAN": 1.659, "LDA": 1.625, "PBE0": 1.67, "ωB97M-V": 1.678, "Hartree–Fock": 1.741, "MP2": 1.668, "CCSD(T)": 1.678}, {"member": "Mn", "r²SCAN": 1.671, "LDA": 1.645, "PBE0": 1.69, "ωB97M-V": 1.706, "Hartree–Fock": 1.74, "MP2": 1.707, "CCSD(T)": 1.713}, {"member": "Fe", "r²SCAN": 1.636, "LDA": 1.607, "PBE0": 1.653, "ωB97M-V": 1.664, "Hartree–Fock": 1.723, "MP2": 1.645, "CCSD(T)": 1.664}, {"member": "Co", "r²SCAN": 1.611, "LDA": 1.58, "PBE0": 1.628, "ωB97M-V": 1.637, "Hartree–Fock": 1.716, "MP2": 1.624, "CCSD(T)": 1.639}, {"member": "Ni", "r²SCAN": 1.59, "LDA": 1.555, "PBE0": 1.605, "ωB97M-V": 1.612, "Hartree–Fock": 1.692, "MP2": 1.567, "CCSD(T)": 1.605}, {"member": "Cu", "r²SCAN": 1.59, "LDA": 1.576, "PBE0": 1.603, "ωB97M-V": 1.608, "Hartree–Fock": 1.64, "MP2": 1.597, "CCSD(T)": 1.602}, {"member": "Zn", "r²SCAN": 1.651, "LDA": 1.634, "PBE0": 1.662, "ωB97M-V": 1.668, "Hartree–Fock": 1.69, "MP2": 1.652, "CCSD(T)": 1.661}, {"member": "Ga", "r²SCAN": 1.64, "LDA": 1.621, "PBE0": 1.65, "ωB97M-V": 1.655, "Hartree–Fock": 1.679, "MP2": 1.641, "CCSD(T)": 1.65}, {"member": "Ge", "r²SCAN": 1.626, "LDA": 1.608, "PBE0": 1.636, "ωB97M-V": 1.642, "Hartree–Fock": 1.675, "MP2": 1.629, "CCSD(T)": 1.635}, {"member": "As", "r²SCAN": 1.646, "LDA": 1.62, "PBE0": 1.653, "ωB97M-V": 1.656, "Hartree–Fock": 1.71, "MP2": 1.648, "CCSD(T)": 1.656}, {"member": "Se", "r²SCAN": 1.622, "LDA": 1.597, "PBE0": 1.626, "ωB97M-V": 1.63, "Hartree–Fock": 1.673, "MP2": 1.614, "CCSD(T)": 1.627}, {"member": "Br", "r²SCAN": 1.653, "LDA": 1.635, "PBE0": 1.656, "ωB97M-V": 1.66, "Hartree–Fock": 1.681, "MP2": 1.655, "CCSD(T)": 1.663}, {"member": "Kr", "r²SCAN": 1.795, "LDA": 1.767, "PBE0": 1.796, "ωB97M-V": 1.798, "Hartree–Fock": 1.829, "MP2": 1.793, "CCSD(T)": 1.801}, {"member": "Rb", "r²SCAN": 1.835, "LDA": 1.81, "PBE0": 1.843, "ωB97M-V": 1.844, "Hartree–Fock": 1.891, "MP2": 1.846, "CCSD(T)": 1.853}, {"member": "Sr", "r²SCAN": 1.844, "LDA": 1.828, "PBE0": 1.861, "ωB97M-V": 1.874, "Hartree–Fock": 1.909, "MP2": 1.867, "CCSD(T)": 1.879}, {"member": "Y", "r²SCAN": 1.803, "LDA": 1.774, "PBE0": 1.81, "ωB97M-V": 1.822, "Hartree–Fock": 1.863, "MP2": 1.808, "CCSD(T)": 1.825}, {"member": "Zr", "r²SCAN": 1.781, "LDA": 1.747, "PBE0": 1.785, "ωB97M-V": 1.799, "Hartree–Fock": 1.844, "MP2": 1.785, "CCSD(T)": 1.803}, {"member": "Nb", "r²SCAN": 1.768, "LDA": 1.735, "PBE0": 1.774, "ωB97M-V": 1.78, "Hartree–Fock": 1.84, "MP2": 1.765, "CCSD(T)": 1.776}, {"member": "Mo", "r²SCAN": 1.796, "LDA": 1.757, "PBE0": 1.802, "ωB97M-V": 1.803, "Hartree–Fock": 1.853, "MP2": 1.791, "CCSD(T)": 1.802}, {"member": "Tc", "r²SCAN": 1.756, "LDA": 1.723, "PBE0": 1.763, "ωB97M-V": 1.772, "Hartree–Fock": 1.844, "MP2": 1.775, "CCSD(T)": 1.781}, {"member": "Ru", "r²SCAN": 1.733, "LDA": 1.699, "PBE0": 1.742, "ωB97M-V": 1.742, "Hartree–Fock": 1.817, "MP2": 1.722, "CCSD(T)": 1.741}, {"member": "Rh", "r²SCAN": 1.715, "LDA": 1.679, "PBE0": 1.722, "ωB97M-V": 1.721, "Hartree–Fock": 1.796, "MP2": 1.709, "CCSD(T)": 1.725}, {"member": "Pd", "r²SCAN": 1.706, "LDA": 1.687, "PBE0": 1.717, "ωB97M-V": 1.726, "Hartree–Fock": 1.755, "MP2": 1.707, "CCSD(T)": 1.717}, {"member": "Ag", "r²SCAN": 1.74, "LDA": 1.722, "PBE0": 1.749, "ωB97M-V": 1.754, "Hartree–Fock": 1.782, "MP2": 1.739, "CCSD(T)": 1.749}, {"member": "Cd", "r²SCAN": 1.793, "LDA": 1.773, "PBE0": 1.801, "ωB97M-V": 1.806, "Hartree–Fock": 1.831, "MP2": 1.787, "CCSD(T)": 1.8}, {"member": "In", "r²SCAN": 1.779, "LDA": 1.759, "PBE0": 1.788, "ωB97M-V": 1.793, "Hartree–Fock": 1.817, "MP2": 1.776, "CCSD(T)": 1.787}, {"member": "Sn", "r²SCAN": 1.763, "LDA": 1.743, "PBE0": 1.771, "ωB97M-V": 1.776, "Hartree–Fock": 1.808, "MP2": 1.761, "CCSD(T)": 1.771}, {"member": "Sb", "r²SCAN": 1.779, "LDA": 1.75, "PBE0": 1.783, "ωB97M-V": 1.786, "Hartree–Fock": 1.837, "MP2": 1.776, "CCSD(T)": 1.786}, {"member": "Te", "r²SCAN": 1.753, "LDA": 1.726, "PBE0": 1.756, "ωB97M-V": 1.76, "Hartree–Fock": 1.801, "MP2": 1.741, "CCSD(T)": 1.756}, {"member": "I", "r²SCAN": 1.781, "LDA": 1.76, "PBE0": 1.784, "ωB97M-V": 1.788, "Hartree–Fock": 1.81, "MP2": 1.774, "CCSD(T)": 1.786}, {"member": "Xe", "r²SCAN": 1.911, "LDA": 1.881, "PBE0": 1.913, "ωB97M-V": 1.915, "Hartree–Fock": 1.952, "MP2": 1.902, "CCSD(T)": 1.914}, {"member": "Cs", "r²SCAN": 1.93, "LDA": 1.904, "PBE0": 1.938, "ωB97M-V": 1.94, "Hartree–Fock": 1.997, "MP2": 1.943, "CCSD(T)": 1.951}, {"member": "Ba", "r²SCAN": 1.903, "LDA": 1.889, "PBE0": 1.921, "ωB97M-V": 1.935, "Hartree–Fock": 1.987, "MP2": 1.933, "CCSD(T)": 1.946}, {"member": "La", "r²SCAN": 1.876, "LDA": 1.846, "PBE0": 1.885, "ωB97M-V": 1.893, "Hartree–Fock": 1.956, "MP2": 1.889, "CCSD(T)": 1.908}, {"member": "Lu", "r²SCAN": 1.801, "LDA": 1.779, "PBE0": 1.814, "ωB97M-V": 1.823, "Hartree–Fock": 1.856, "MP2": 1.802, "CCSD(T)": 1.821}, {"member": "Hf", "r²SCAN": 1.793, "LDA": 1.771, "PBE0": 1.806, "ωB97M-V": 1.82, "Hartree–Fock": 1.858, "MP2": 1.798, "CCSD(T)": 1.818}, {"member": "Ta", "r²SCAN": 1.781, "LDA": 1.756, "PBE0": 1.791, "ωB97M-V": 1.81, "Hartree–Fock": 1.847, "MP2": 1.784, "CCSD(T)": 1.806}, {"member": "W", "r²SCAN": 1.803, "LDA": 1.77, "PBE0": 1.81, "ωB97M-V": 1.81, "Hartree–Fock": 1.862, "MP2": 1.795, "CCSD(T)": 1.808}, {"member": "Re", "r²SCAN": 1.802, "LDA": 1.773, "PBE0": 1.817, "ωB97M-V": 1.834, "Hartree–Fock": 1.882, "MP2": 1.839, "CCSD(T)": 1.843}, {"member": "Os", "r²SCAN": 1.775, "LDA": 1.745, "PBE0": 1.786, "ωB97M-V": 1.797, "Hartree–Fock": 1.847, "MP2": 1.791, "CCSD(T)": 1.8}, {"member": "Ir", "r²SCAN": 1.755, "LDA": 1.722, "PBE0": 1.764, "ωB97M-V": 1.77, "Hartree–Fock": 1.825, "MP2": 1.748, "CCSD(T)": 1.768}, {"member": "Pt", "r²SCAN": 1.735, "LDA": 1.711, "PBE0": 1.744, "ωB97M-V": 1.75, "Hartree–Fock": 1.801, "MP2": 1.726, "CCSD(T)": 1.743}, {"member": "Au", "r²SCAN": 1.765, "LDA": 1.749, "PBE0": 1.776, "ωB97M-V": 1.783, "Hartree–Fock": 1.809, "MP2": 1.765, "CCSD(T)": 1.776}, {"member": "Hg", "r²SCAN": 1.838, "LDA": 1.818, "PBE0": 1.845, "ωB97M-V": 1.85, "Hartree–Fock": 1.877, "MP2": 1.834, "CCSD(T)": 1.847}, {"member": "Tl", "r²SCAN": 1.83, "LDA": 1.809, "PBE0": 1.837, "ωB97M-V": 1.842, "Hartree–Fock": 1.87, "MP2": 1.828, "CCSD(T)": 1.837}, {"member": "Bi", "r²SCAN": 1.836, "LDA": 1.805, "PBE0": 1.839, "ωB97M-V": 1.841, "Hartree–Fock": 1.892, "MP2": 1.83, "CCSD(T)": 1.84}], "agreement": {"margin": 0.005, "all methods but Hartree–Fock": {"on_each_member's_sign": {"agree": 67, "disagree": 0}, "on_each_pair's_order": {"agree": 2068, "disagree": 37, "too_close_to_tell": 106}}, "all methods": {"on_each_member's_sign": {"agree": 67, "disagree": 0}, "on_each_pair's_order": {"agree": 2012, "disagree": 101, "too_close_to_tell": 98}}, "LDA against r²SCAN": {"on_each_member's_sign": {"agree": 67, "disagree": 0}, "on_each_pair's_order": {"agree": 2117, "disagree": 5, "too_close_to_tell": 89}, "mean_difference": -0.0241, "mean_absolute_difference_as_percent_of_the_mean_size": 1.4, "mean_absolute_difference_in_changes_between_members_as_percent_of_their_mean_size": 4.1}, "PBE0 against r²SCAN": {"on_each_member's_sign": {"agree": 67, "disagree": 0}, "on_each_pair's_order": {"agree": 2140, "disagree": 1, "too_close_to_tell": 70}, "mean_difference": 0.00837, "mean_absolute_difference_as_percent_of_the_mean_size": 0.5, "mean_absolute_difference_in_changes_between_members_as_percent_of_their_mean_size": 2.6}, "ωB97M-V against r²SCAN": {"on_each_member's_sign": {"agree": 67, "disagree": 0}, "on_each_pair's_order": {"agree": 2118, "disagree": 9, "too_close_to_tell": 84}, "mean_difference": 0.0142, "mean_absolute_difference_as_percent_of_the_mean_size": 0.9, "mean_absolute_difference_in_changes_between_members_as_percent_of_their_mean_size": 5.0}, "MP2 against r²SCAN": {"on_each_member's_sign": {"agree": 67, "disagree": 0}, "on_each_pair's_order": {"agree": 2111, "disagree": 16, "too_close_to_tell": 84}, "mean_difference": 0.00355, "mean_absolute_difference_as_percent_of_the_mean_size": 0.5, "mean_absolute_difference_in_changes_between_members_as_percent_of_their_mean_size": 6.0}, "CCSD(T) against r²SCAN": {"on_each_member's_sign": {"agree": 67, "disagree": 0}, "on_each_pair's_order": {"agree": 2113, "disagree": 13, "too_close_to_tell": 85}, "mean_difference": 0.0146, "mean_absolute_difference_as_percent_of_the_mean_size": 0.9, "mean_absolute_difference_in_changes_between_members_as_percent_of_their_mean_size": 5.7}, "Hartree–Fock against r²SCAN": {"on_each_member's_sign": {"agree": 67, "disagree": 0}, "on_each_pair's_order": {"agree": 2064, "disagree": 59, "too_close_to_tell": 88}, "mean_difference": 0.055, "mean_absolute_difference_as_percent_of_the_mean_size": 3.3, "mean_absolute_difference_in_changes_between_members_as_percent_of_their_mean_size": 12.5}}}, {"quantity": "the closest approach at 100 eV, in Å", "methods_and_checks": [{"for": ["H", "He", "Li", "Be", "B", "C", "N", "O", "F", "Ne", "Na", "Mg", "Al", "Si", "P", "S", "Cl", "Ar", "K", "Ca", "Ti", "V", "Mn", "Fe", "Co", "Ni", "Cu", "Zn", "Ga", "Ge", "As", "Se", "Br", "Kr", "Rb", "Sr", "Y", "Zr", "Nb", "Mo", "Ru", "Rh", "Pd", "Ag", "Cd", "In", "Sn", "Sb", "Te", "I", "Xe", "Cs", "Ba", "La", "Lu", "Hf", "Ta", "W", "Re", "Os", "Ir", "Pt", "Au", "Hg", "Tl", "Bi"], "about": "All-electron calculations in PySCF, spin-unrestricted, with scalar relativity (spin-free X2C), Gaussian nuclei, density fitting and no spin–orbit coupling. The basis is Dyall's uncontracted all-electron triple-zeta one, to which we added even-tempered diffuse functions, and d and f functions in its gaps. It has no counterpoise correction. Of the functionals, r²SCAN is the main one, and only ωB97M-V has a term for dispersion. At each distance r²SCAN searched the spins and the numbers of filled σ, π, δ and φ orbitals, in the like double-zeta basis, with real orbitals and the symmetry C2v. It moved one electron at a time, tried the neighbouring distances' configurations and orbitals, and tried opposite spins on the two atoms. The other methods ranked up to twelve of its configurations within 2 eV of its lowest, in that basis. Its own lowest few and each of theirs were then run in the triple-zeta basis, where each method gives its lowest. They all start from r²SCAN's orbitals, so they can miss a state that it puts higher or lacks, as where Hartree–Fock would part the two spins further, or slide into another of the same symmetry. No solution's stability was tested, so one may be a saddle point, and too high. For each free atom, up to eight within 2 eV were run in every method. A d-block atom was also run from every high-spin filling of its s and d orbitals, and of their hybrids. Under about 100 eV, Hartree–Fock then made a like search of its own for the pair, and gives the lower of its two results. MP2 and CCSD(T) weren't run on that search's states. The turning point of a head-on collision with that energy in the centre-of-mass frame, by interpolating each method's energies. MP2 and CCSD(T) freeze the inner shells of heavy pairs. Hartree–Fock has no correlation, so it's also tallied apart. Pairs of noble gases missed our check against 26 curves of 14 pairs, which were fitted to the scattering of fast beams between 1954 and 1974, and mostly come from one review (Leonas, Sov. Phys. Usp. 15, 266 (1973)). At the middles of those curves, from 0.4 to 78 eV, r²SCAN's closest approach is off by a mean 5.4% (the mark was 5%, the signed mean is +3.7% and the worst 13%), CCSD(T)'s by 5.4% and the ZBL formula's by 9.7%. In its changes between pairs, of a mean 0.61 Å, r²SCAN is off by 21% (the mark was a third), with the right sign in 219 of the 222 over 0.1 Å. Other pairs are unchecked."}, {"for": ["Tc"], "about": "All-electron calculations in PySCF, spin-unrestricted, with scalar relativity (spin-free X2C), Gaussian nuclei, density fitting and no spin–orbit coupling. The basis is Dyall's uncontracted all-electron triple-zeta one, to which we added even-tempered diffuse functions, and d and f functions in its gaps. It has no counterpoise correction. Of the functionals, r²SCAN is the main one, and only ωB97M-V has a term for dispersion. At each distance r²SCAN searched the spins and the numbers of filled σ, π, δ and φ orbitals, in the like double-zeta basis, with real orbitals and the symmetry C2v. It moved one electron at a time, tried the neighbouring distances' configurations and orbitals, and tried opposite spins on the two atoms. The other methods ranked up to twelve of its configurations within 2 eV of its lowest, in that basis. Its own lowest few and each of theirs were then run in the triple-zeta basis, where each method gives its lowest. They all start from r²SCAN's orbitals, so they can miss a state that it puts higher or lacks, as where Hartree–Fock would part the two spins further, or slide into another of the same symmetry. No solution's stability was tested, so one may be a saddle point, and too high. For each free atom, up to eight within 2 eV were run in every method. A d-block atom was also run from every high-spin filling of its s and d orbitals, and of their hybrids. Under about 100 eV, Hartree–Fock then made a like search of its own for the pair, and gives the lower of its two results. MP2 and CCSD(T) weren't run on that search's states. Since r²SCAN doesn't keep Tc's d⁵s², every method, with MP2 and CCSD(T), was also run under about 15 eV from the free atoms' Hartree–Fock orbitals, with Tc in that state and any spins opposed, and gives its lowest result. The turning point of a head-on collision with that energy in the centre-of-mass frame, by interpolating each method's energies. MP2 and CCSD(T) freeze the inner shells of heavy pairs. Hartree–Fock has no correlation, so it's also tallied apart. Pairs of noble gases missed our check against 26 curves of 14 pairs, which were fitted to the scattering of fast beams between 1954 and 1974, and mostly come from one review (Leonas, Sov. Phys. Usp. 15, 266 (1973)). At the middles of those curves, from 0.4 to 78 eV, r²SCAN's closest approach is off by a mean 5.4% (the mark was 5%, the signed mean is +3.7% and the worst 13%), CCSD(T)'s by 5.4% and the ZBL formula's by 9.7%. In its changes between pairs, of a mean 0.61 Å, r²SCAN is off by 21% (the mark was a third), with the right sign in 219 of the 222 over 0.1 Å. Other pairs are unchecked."}], "members": [{"member": "H", "r²SCAN": 0.517, "LDA": 0.517, "PBE0": 0.517, "ωB97M-V": 0.517, "Hartree–Fock": 0.517, "MP2": 0.517, "CCSD(T)": 0.517}, {"member": "He", "r²SCAN": 0.649, "LDA": 0.646, "PBE0": 0.649, "ωB97M-V": 0.649, "Hartree–Fock": 0.65, "MP2": 0.649, "CCSD(T)": 0.649}, {"member": "Li", "r²SCAN": 0.74, "LDA": 0.736, "PBE0": 0.74, "ωB97M-V": 0.741, "Hartree–Fock": 0.744, "MP2": 0.741, "CCSD(T)": 0.741}, {"member": "Be", "r²SCAN": 0.791, "LDA": 0.787, "PBE0": 0.791, "ωB97M-V": 0.792, "Hartree–Fock": 0.794, "MP2": 0.792, "CCSD(T)": 0.792}, {"member": "B", "r²SCAN": 0.812, "LDA": 0.808, "PBE0": 0.812, "ωB97M-V": 0.812, "Hartree–Fock": 0.814, "MP2": 0.812, "CCSD(T)": 0.812}, {"member": "C", "r²SCAN": 0.83, "LDA": 0.826, "PBE0": 0.83, "ωB97M-V": 0.831, "Hartree–Fock": 0.834, "MP2": 0.83, "CCSD(T)": 0.831}, {"member": "N", "r²SCAN": 0.856, "LDA": 0.85, "PBE0": 0.855, "ωB97M-V": 0.856, "Hartree–Fock": 0.862, "MP2": 0.856, "CCSD(T)": 0.857}, {"member": "O", "r²SCAN": 0.876, "LDA": 0.871, "PBE0": 0.876, "ωB97M-V": 0.877, "Hartree–Fock": 0.884, "MP2": 0.876, "CCSD(T)": 0.878}, {"member": "F", "r²SCAN": 0.912, "LDA": 0.907, "PBE0": 0.912, "ωB97M-V": 0.913, "Hartree–Fock": 0.917, "MP2": 0.913, "CCSD(T)": 0.914}, {"member": "Ne", "r²SCAN": 0.963, "LDA": 0.958, "PBE0": 0.963, "ωB97M-V": 0.964, "Hartree–Fock": 0.966, "MP2": 0.965, "CCSD(T)": 0.965}, {"member": "Na", "r²SCAN": 0.99, "LDA": 0.986, "PBE0": 0.99, "ωB97M-V": 0.992, "Hartree–Fock": 0.995, "MP2": 0.992, "CCSD(T)": 0.992}, {"member": "Mg", "r²SCAN": 1.006, "LDA": 1.002, "PBE0": 1.007, "ωB97M-V": 1.008, "Hartree–Fock": 1.01, "MP2": 1.008, "CCSD(T)": 1.008}, {"member": "Al", "r²SCAN": 1.01, "LDA": 1.007, "PBE0": 1.011, "ωB97M-V": 1.012, "Hartree–Fock": 1.014, "MP2": 1.011, "CCSD(T)": 1.012}, {"member": "Si", "r²SCAN": 1.015, "LDA": 1.01, "PBE0": 1.015, "ωB97M-V": 1.016, "Hartree–Fock": 1.019, "MP2": 1.014, "CCSD(T)": 1.016}, {"member": "P", "r²SCAN": 1.02, "LDA": 1.015, "PBE0": 1.021, "ωB97M-V": 1.021, "Hartree–Fock": 1.026, "MP2": 1.02, "CCSD(T)": 1.021}, {"member": "S", "r²SCAN": 1.023, "LDA": 1.018, "PBE0": 1.024, "ωB97M-V": 1.024, "Hartree–Fock": 1.03, "MP2": 1.022, "CCSD(T)": 1.024}, {"member": "Cl", "r²SCAN": 1.041, "LDA": 1.035, "PBE0": 1.041, "ωB97M-V": 1.042, "Hartree–Fock": 1.048, "MP2": 1.041, "CCSD(T)": 1.043}, {"member": "Ar", "r²SCAN": 1.069, "LDA": 1.063, "PBE0": 1.069, "ωB97M-V": 1.07, "Hartree–Fock": 1.076, "MP2": 1.069, "CCSD(T)": 1.071}, {"member": "K", "r²SCAN": 1.08, "LDA": 1.074, "PBE0": 1.08, "ωB97M-V": 1.082, "Hartree–Fock": 1.09, "MP2": 1.081, "CCSD(T)": 1.083}, {"member": "Ca", "r²SCAN": 1.082, "LDA": 1.077, "PBE0": 1.083, "ωB97M-V": 1.085, "Hartree–Fock": 1.093, "MP2": 1.085, "CCSD(T)": 1.087}, {"member": "Ti", "r²SCAN": 1.078, "LDA": 1.071, "PBE0": 1.078, "ωB97M-V": 1.08, "Hartree–Fock": 1.089, "MP2": 1.078, "CCSD(T)": 1.081}, {"member": "V", "r²SCAN": 1.079, "LDA": 1.073, "PBE0": 1.079, "ωB97M-V": 1.081, "Hartree–Fock": 1.091, "MP2": 1.077, "CCSD(T)": 1.081}, {"member": "Mn", "r²SCAN": 1.086, "LDA": 1.078, "PBE0": 1.087, "ωB97M-V": 1.089, "Hartree–Fock": 1.104, "MP2": 1.085, "CCSD(T)": 1.09}, {"member": "Fe", "r²SCAN": 1.083, "LDA": 1.076, "PBE0": 1.084, "ωB97M-V": 1.086, "Hartree–Fock": 1.098, "MP2": 1.082, "CCSD(T)": 1.087}, {"member": "Co", "r²SCAN": 1.085, "LDA": 1.078, "PBE0": 1.087, "ωB97M-V": 1.089, "Hartree–Fock": 1.1, "MP2": 1.087, "CCSD(T)": 1.09}, {"member": "Ni", "r²SCAN": 1.087, "LDA": 1.082, "PBE0": 1.089, "ωB97M-V": 1.09, "Hartree–Fock": 1.1, "MP2": 1.089, "CCSD(T)": 1.091}, {"member": "Cu", "r²SCAN": 1.098, "LDA": 1.094, "PBE0": 1.1, "ωB97M-V": 1.101, "Hartree–Fock": 1.105, "MP2": 1.101, "CCSD(T)": 1.101}, {"member": "Zn", "r²SCAN": 1.112, "LDA": 1.108, "PBE0": 1.113, "ωB97M-V": 1.115, "Hartree–Fock": 1.118, "MP2": 1.113, "CCSD(T)": 1.115}, {"member": "Ga", "r²SCAN": 1.114, "LDA": 1.111, "PBE0": 1.115, "ωB97M-V": 1.117, "Hartree–Fock": 1.119, "MP2": 1.114, "CCSD(T)": 1.116}, {"member": "Ge", "r²SCAN": 1.118, "LDA": 1.114, "PBE0": 1.119, "ωB97M-V": 1.12, "Hartree–Fock": 1.124, "MP2": 1.117, "CCSD(T)": 1.119}, {"member": "As", "r²SCAN": 1.124, "LDA": 1.119, "PBE0": 1.124, "ωB97M-V": 1.125, "Hartree–Fock": 1.13, "MP2": 1.123, "CCSD(T)": 1.124}, {"member": "Se", "r²SCAN": 1.126, "LDA": 1.121, "PBE0": 1.126, "ωB97M-V": 1.127, "Hartree–Fock": 1.132, "MP2": 1.124, "CCSD(T)": 1.126}, {"member": "Br", "r²SCAN": 1.141, "LDA": 1.136, "PBE0": 1.142, "ωB97M-V": 1.143, "Hartree–Fock": 1.147, "MP2": 1.141, "CCSD(T)": 1.143}, {"member": "Kr", "r²SCAN": 1.166, "LDA": 1.16, "PBE0": 1.166, "ωB97M-V": 1.167, "Hartree–Fock": 1.171, "MP2": 1.165, "CCSD(T)": 1.167}, {"member": "Rb", "r²SCAN": 1.176, "LDA": 1.17, "PBE0": 1.176, "ωB97M-V": 1.177, "Hartree–Fock": 1.183, "MP2": 1.176, "CCSD(T)": 1.177}, {"member": "Sr", "r²SCAN": 1.179, "LDA": 1.175, "PBE0": 1.18, "ωB97M-V": 1.182, "Hartree–Fock": 1.187, "MP2": 1.181, "CCSD(T)": 1.182}, {"member": "Y", "r²SCAN": 1.179, "LDA": 1.175, "PBE0": 1.18, "ωB97M-V": 1.181, "Hartree–Fock": 1.186, "MP2": 1.18, "CCSD(T)": 1.182}, {"member": "Zr", "r²SCAN": 1.179, "LDA": 1.173, "PBE0": 1.178, "ωB97M-V": 1.18, "Hartree–Fock": 1.186, "MP2": 1.179, "CCSD(T)": 1.181}, {"member": "Nb", "r²SCAN": 1.182, "LDA": 1.175, "PBE0": 1.181, "ωB97M-V": 1.181, "Hartree–Fock": 1.188, "MP2": 1.18, "CCSD(T)": 1.182}, {"member": "Mo", "r²SCAN": 1.186, "LDA": 1.178, "PBE0": 1.185, "ωB97M-V": 1.184, "Hartree–Fock": 1.196, "MP2": 1.184, "CCSD(T)": 1.186}, {"member": "Tc", "r²SCAN": 1.185, "LDA": 1.177, "PBE0": 1.184, "ωB97M-V": 1.185, "Hartree–Fock": 1.196, "MP2": 1.184, "CCSD(T)": 1.187}, {"member": "Ru", "r²SCAN": 1.189, "LDA": 1.181, "PBE0": 1.189, "ωB97M-V": 1.19, "Hartree–Fock": 1.2, "MP2": 1.188, "CCSD(T)": 1.191}, {"member": "Rh", "r²SCAN": 1.195, "LDA": 1.188, "PBE0": 1.196, "ωB97M-V": 1.197, "Hartree–Fock": 1.206, "MP2": 1.198, "CCSD(T)": 1.199}, {"member": "Pd", "r²SCAN": 1.207, "LDA": 1.202, "PBE0": 1.208, "ωB97M-V": 1.211, "Hartree–Fock": 1.215, "MP2": 1.21, "CCSD(T)": 1.211}, {"member": "Ag", "r²SCAN": 1.222, "LDA": 1.217, "PBE0": 1.224, "ωB97M-V": 1.225, "Hartree–Fock": 1.231, "MP2": 1.225, "CCSD(T)": 1.226}, {"member": "Cd", "r²SCAN": 1.235, "LDA": 1.23, "PBE0": 1.236, "ωB97M-V": 1.238, "Hartree–Fock": 1.244, "MP2": 1.235, "CCSD(T)": 1.237}, {"member": "In", "r²SCAN": 1.235, "LDA": 1.23, "PBE0": 1.236, "ωB97M-V": 1.238, "Hartree–Fock": 1.243, "MP2": 1.235, "CCSD(T)": 1.238}, {"member": "Sn", "r²SCAN": 1.235, "LDA": 1.23, "PBE0": 1.236, "ωB97M-V": 1.237, "Hartree–Fock": 1.243, "MP2": 1.235, "CCSD(T)": 1.238}, {"member": "Sb", "r²SCAN": 1.236, "LDA": 1.23, "PBE0": 1.236, "ωB97M-V": 1.237, "Hartree–Fock": 1.245, "MP2": 1.236, "CCSD(T)": 1.238}, {"member": "Te", "r²SCAN": 1.233, "LDA": 1.227, "PBE0": 1.233, "ωB97M-V": 1.235, "Hartree–Fock": 1.242, "MP2": 1.231, "CCSD(T)": 1.234}, {"member": "I", "r²SCAN": 1.242, "LDA": 1.236, "PBE0": 1.242, "ωB97M-V": 1.244, "Hartree–Fock": 1.25, "MP2": 1.241, "CCSD(T)": 1.243}, {"member": "Xe", "r²SCAN": 1.258, "LDA": 1.251, "PBE0": 1.258, "ωB97M-V": 1.259, "Hartree–Fock": 1.266, "MP2": 1.257, "CCSD(T)": 1.259}, {"member": "Cs", "r²SCAN": 1.259, "LDA": 1.253, "PBE0": 1.26, "ωB97M-V": 1.261, "Hartree–Fock": 1.27, "MP2": 1.262, "CCSD(T)": 1.264}, {"member": "Ba", "r²SCAN": 1.253, "LDA": 1.248, "PBE0": 1.255, "ωB97M-V": 1.257, "Hartree–Fock": 1.266, "MP2": 1.258, "CCSD(T)": 1.26}, {"member": "La", "r²SCAN": 1.243, "LDA": 1.236, "PBE0": 1.244, "ωB97M-V": 1.246, "Hartree–Fock": 1.259, "MP2": 1.247, "CCSD(T)": 1.25}, {"member": "Lu", "r²SCAN": 1.206, "LDA": 1.201, "PBE0": 1.207, "ωB97M-V": 1.209, "Hartree–Fock": 1.213, "MP2": 1.204, "CCSD(T)": 1.208}, {"member": "Hf", "r²SCAN": 1.21, "LDA": 1.206, "PBE0": 1.212, "ωB97M-V": 1.213, "Hartree–Fock": 1.218, "MP2": 1.209, "CCSD(T)": 1.212}, {"member": "Ta", "r²SCAN": 1.214, "LDA": 1.209, "PBE0": 1.214, "ωB97M-V": 1.216, "Hartree–Fock": 1.221, "MP2": 1.212, "CCSD(T)": 1.215}, {"member": "W", "r²SCAN": 1.221, "LDA": 1.215, "PBE0": 1.222, "ωB97M-V": 1.222, "Hartree–Fock": 1.231, "MP2": 1.219, "CCSD(T)": 1.222}, {"member": "Re", "r²SCAN": 1.226, "LDA": 1.219, "PBE0": 1.226, "ωB97M-V": 1.228, "Hartree–Fock": 1.237, "MP2": 1.23, "CCSD(T)": 1.232}, {"member": "Os", "r²SCAN": 1.23, "LDA": 1.223, "PBE0": 1.23, "ωB97M-V": 1.232, "Hartree–Fock": 1.241, "MP2": 1.232, "CCSD(T)": 1.235}, {"member": "Ir", "r²SCAN": 1.236, "LDA": 1.229, "PBE0": 1.237, "ωB97M-V": 1.238, "Hartree–Fock": 1.247, "MP2": 1.239, "CCSD(T)": 1.241}, {"member": "Pt", "r²SCAN": 1.246, "LDA": 1.24, "PBE0": 1.247, "ωB97M-V": 1.248, "Hartree–Fock": 1.257, "MP2": 1.247, "CCSD(T)": 1.249}, {"member": "Au", "r²SCAN": 1.263, "LDA": 1.258, "PBE0": 1.265, "ωB97M-V": 1.266, "Hartree–Fock": 1.273, "MP2": 1.265, "CCSD(T)": 1.268}, {"member": "Hg", "r²SCAN": 1.281, "LDA": 1.276, "PBE0": 1.282, "ωB97M-V": 1.284, "Hartree–Fock": 1.289, "MP2": 1.283, "CCSD(T)": 1.285}, {"member": "Tl", "r²SCAN": 1.284, "LDA": 1.279, "PBE0": 1.285, "ωB97M-V": 1.286, "Hartree–Fock": 1.292, "MP2": 1.284, "CCSD(T)": 1.287}, {"member": "Bi", "r²SCAN": 1.289, "LDA": 1.282, "PBE0": 1.289, "ωB97M-V": 1.29, "Hartree–Fock": 1.297, "MP2": 1.288, "CCSD(T)": 1.29}], "agreement": {"margin": 0.005, "all methods but Hartree–Fock": {"on_each_member's_sign": {"agree": 67, "disagree": 0}, "on_each_pair's_order": {"agree": 2110, "disagree": 0, "too_close_to_tell": 101}}, "all methods": {"on_each_member's_sign": {"agree": 67, "disagree": 0}, "on_each_pair's_order": {"agree": 2107, "disagree": 0, "too_close_to_tell": 104}}, "LDA against r²SCAN": {"on_each_member's_sign": {"agree": 67, "disagree": 0}, "on_each_pair's_order": {"agree": 2122, "disagree": 0, "too_close_to_tell": 89}, "mean_difference": -0.00537, "mean_absolute_difference_as_percent_of_the_mean_size": 0.5, "mean_absolute_difference_in_changes_between_members_as_percent_of_their_mean_size": 0.9}, "PBE0 against r²SCAN": {"on_each_member's_sign": {"agree": 67, "disagree": 0}, "on_each_pair's_order": {"agree": 2126, "disagree": 0, "too_close_to_tell": 85}, "mean_difference": 0.000522, "mean_absolute_difference_as_percent_of_the_mean_size": 0.1, "mean_absolute_difference_in_changes_between_members_as_percent_of_their_mean_size": 0.5}, "ωB97M-V against r²SCAN": {"on_each_member's_sign": {"agree": 67, "disagree": 0}, "on_each_pair's_order": {"agree": 2122, "disagree": 0, "too_close_to_tell": 89}, "mean_difference": 0.00176, "mean_absolute_difference_as_percent_of_the_mean_size": 0.2, "mean_absolute_difference_in_changes_between_members_as_percent_of_their_mean_size": 0.8}, "MP2 against r²SCAN": {"on_each_member's_sign": {"agree": 67, "disagree": 0}, "on_each_pair's_order": {"agree": 2115, "disagree": 0, "too_close_to_tell": 96}, "mean_difference": 0.000463, "mean_absolute_difference_as_percent_of_the_mean_size": 0.1, "mean_absolute_difference_in_changes_between_members_as_percent_of_their_mean_size": 1.2}, "CCSD(T) against r²SCAN": {"on_each_member's_sign": {"agree": 67, "disagree": 0}, "on_each_pair's_order": {"agree": 2116, "disagree": 0, "too_close_to_tell": 95}, "mean_difference": 0.00239, "mean_absolute_difference_as_percent_of_the_mean_size": 0.2, "mean_absolute_difference_in_changes_between_members_as_percent_of_their_mean_size": 1.1}, "Hartree–Fock against r²SCAN": {"on_each_member's_sign": {"agree": 67, "disagree": 0}, "on_each_pair's_order": {"agree": 2125, "disagree": 0, "too_close_to_tell": 86}, "mean_difference": 0.008, "mean_absolute_difference_as_percent_of_the_mean_size": 0.7, "mean_absolute_difference_in_changes_between_members_as_percent_of_their_mean_size": 2.3}}}, {"quantity": "the closest approach at 100 eV less the ZBL formula's, in % of that", "methods_and_checks": [{"for": ["H", "He", "Li", "Be", "B", "C", "N", "O", "F", "Ne", "Na", "Mg", "Al", "Si", "P", "S", "Cl", "Ar", "K", "Ca", "Ti", "V", "Mn", "Fe", "Co", "Ni", "Cu", "Zn", "Ga", "Ge", "As", "Se", "Br", "Kr", "Rb", "Sr", "Y", "Zr", "Nb", "Mo", "Ru", "Rh", "Pd", "Ag", "Cd", "In", "Sn", "Sb", "Te", "I", "Xe", "Cs", "Ba", "La", "Lu", "Hf", "Ta", "W", "Re", "Os", "Ir", "Pt", "Au", "Hg", "Tl", "Bi"], "about": "All-electron calculations in PySCF, spin-unrestricted, with scalar relativity (spin-free X2C), Gaussian nuclei, density fitting and no spin–orbit coupling. The basis is Dyall's uncontracted all-electron triple-zeta one, to which we added even-tempered diffuse functions, and d and f functions in its gaps. It has no counterpoise correction. Of the functionals, r²SCAN is the main one, and only ωB97M-V has a term for dispersion. At each distance r²SCAN searched the spins and the numbers of filled σ, π, δ and φ orbitals, in the like double-zeta basis, with real orbitals and the symmetry C2v. It moved one electron at a time, tried the neighbouring distances' configurations and orbitals, and tried opposite spins on the two atoms. The other methods ranked up to twelve of its configurations within 2 eV of its lowest, in that basis. Its own lowest few and each of theirs were then run in the triple-zeta basis, where each method gives its lowest. They all start from r²SCAN's orbitals, so they can miss a state that it puts higher or lacks, as where Hartree–Fock would part the two spins further, or slide into another of the same symmetry. No solution's stability was tested, so one may be a saddle point, and too high. For each free atom, up to eight within 2 eV were run in every method. A d-block atom was also run from every high-spin filling of its s and d orbitals, and of their hybrids. Under about 100 eV, Hartree–Fock then made a like search of its own for the pair, and gives the lower of its two results. MP2 and CCSD(T) weren't run on that search's states. The turning point of a head-on collision with that energy in the centre-of-mass frame, by interpolating each method's energies. MP2 and CCSD(T) freeze the inner shells of heavy pairs. Hartree–Fock has no correlation, so it's also tallied apart. Pairs of noble gases missed our check against 26 curves of 14 pairs, which were fitted to the scattering of fast beams between 1954 and 1974, and mostly come from one review (Leonas, Sov. Phys. Usp. 15, 266 (1973)). At the middles of those curves, from 0.4 to 78 eV, r²SCAN's closest approach is off by a mean 5.4% (the mark was 5%, the signed mean is +3.7% and the worst 13%), CCSD(T)'s by 5.4% and the ZBL formula's by 9.7%. In its changes between pairs, of a mean 0.61 Å, r²SCAN is off by 21% (the mark was a third), with the right sign in 219 of the 222 over 0.1 Å. Other pairs are unchecked."}, {"for": ["Tc"], "about": "All-electron calculations in PySCF, spin-unrestricted, with scalar relativity (spin-free X2C), Gaussian nuclei, density fitting and no spin–orbit coupling. The basis is Dyall's uncontracted all-electron triple-zeta one, to which we added even-tempered diffuse functions, and d and f functions in its gaps. It has no counterpoise correction. Of the functionals, r²SCAN is the main one, and only ωB97M-V has a term for dispersion. At each distance r²SCAN searched the spins and the numbers of filled σ, π, δ and φ orbitals, in the like double-zeta basis, with real orbitals and the symmetry C2v. It moved one electron at a time, tried the neighbouring distances' configurations and orbitals, and tried opposite spins on the two atoms. The other methods ranked up to twelve of its configurations within 2 eV of its lowest, in that basis. Its own lowest few and each of theirs were then run in the triple-zeta basis, where each method gives its lowest. They all start from r²SCAN's orbitals, so they can miss a state that it puts higher or lacks, as where Hartree–Fock would part the two spins further, or slide into another of the same symmetry. No solution's stability was tested, so one may be a saddle point, and too high. For each free atom, up to eight within 2 eV were run in every method. A d-block atom was also run from every high-spin filling of its s and d orbitals, and of their hybrids. Under about 100 eV, Hartree–Fock then made a like search of its own for the pair, and gives the lower of its two results. MP2 and CCSD(T) weren't run on that search's states. Since r²SCAN doesn't keep Tc's d⁵s², every method, with MP2 and CCSD(T), was also run under about 15 eV from the free atoms' Hartree–Fock orbitals, with Tc in that state and any spins opposed, and gives its lowest result. The turning point of a head-on collision with that energy in the centre-of-mass frame, by interpolating each method's energies. MP2 and CCSD(T) freeze the inner shells of heavy pairs. Hartree–Fock has no correlation, so it's also tallied apart. Pairs of noble gases missed our check against 26 curves of 14 pairs, which were fitted to the scattering of fast beams between 1954 and 1974, and mostly come from one review (Leonas, Sov. Phys. Usp. 15, 266 (1973)). At the middles of those curves, from 0.4 to 78 eV, r²SCAN's closest approach is off by a mean 5.4% (the mark was 5%, the signed mean is +3.7% and the worst 13%), CCSD(T)'s by 5.4% and the ZBL formula's by 9.7%. In its changes between pairs, of a mean 0.61 Å, r²SCAN is off by 21% (the mark was a third), with the right sign in 219 of the 222 over 0.1 Å. Other pairs are unchecked."}], "members": [{"member": "H", "r²SCAN": -5.8, "LDA": -5.9, "PBE0": -5.8, "ωB97M-V": -5.8, "Hartree–Fock": -5.7, "MP2": -5.8, "CCSD(T)": -5.8}, {"member": "He", "r²SCAN": -3.4, "LDA": -3.8, "PBE0": -3.5, "ωB97M-V": -3.4, "Hartree–Fock": -3.3, "MP2": -3.5, "CCSD(T)": -3.5}, {"member": "Li", "r²SCAN": -0.9, "LDA": -1.5, "PBE0": -0.9, "ωB97M-V": -0.9, "Hartree–Fock": -0.4, "MP2": -0.9, "CCSD(T)": -0.8}, {"member": "Be", "r²SCAN": -1.2, "LDA": -1.7, "PBE0": -1.2, "ωB97M-V": -1.1, "Hartree–Fock": -0.8, "MP2": -1.2, "CCSD(T)": -1.0}, {"member": "B", "r²SCAN": -3.7, "LDA": -4.1, "PBE0": -3.7, "ωB97M-V": -3.6, "Hartree–Fock": -3.4, "MP2": -3.7, "CCSD(T)": -3.6}, {"member": "C", "r²SCAN": -5.3, "LDA": -5.8, "PBE0": -5.3, "ωB97M-V": -5.3, "Hartree–Fock": -4.9, "MP2": -5.4, "CCSD(T)": -5.2}, {"member": "N", "r²SCAN": -5.5, "LDA": -6.1, "PBE0": -5.5, "ωB97M-V": -5.5, "Hartree–Fock": -4.8, "MP2": -5.5, "CCSD(T)": -5.3}, {"member": "O", "r²SCAN": -5.8, "LDA": -6.4, "PBE0": -5.8, "ωB97M-V": -5.7, "Hartree–Fock": -5.0, "MP2": -5.8, "CCSD(T)": -5.6}, {"member": "F", "r²SCAN": -4.1, "LDA": -4.7, "PBE0": -4.2, "ωB97M-V": -4.0, "Hartree–Fock": -3.6, "MP2": -4.0, "CCSD(T)": -4.0}, {"member": "Ne", "r²SCAN": -0.8, "LDA": -1.3, "PBE0": -0.8, "ωB97M-V": -0.7, "Hartree–Fock": -0.4, "MP2": -0.6, "CCSD(T)": -0.6}, {"member": "Na", "r²SCAN": 0.2, "LDA": -0.2, "PBE0": 0.2, "ωB97M-V": 0.4, "Hartree–Fock": 0.7, "MP2": 0.3, "CCSD(T)": 0.4}, {"member": "Mg", "r²SCAN": 0.3, "LDA": -0.2, "PBE0": 0.3, "ωB97M-V": 0.5, "Hartree–Fock": 0.6, "MP2": 0.4, "CCSD(T)": 0.4}, {"member": "Al", "r²SCAN": -0.7, "LDA": -1.1, "PBE0": -0.7, "ωB97M-V": -0.6, "Hartree–Fock": -0.3, "MP2": -0.7, "CCSD(T)": -0.6}, {"member": "Si", "r²SCAN": -1.6, "LDA": -2.0, "PBE0": -1.6, "ωB97M-V": -1.5, "Hartree–Fock": -1.1, "MP2": -1.6, "CCSD(T)": -1.5}, {"member": "P", "r²SCAN": -2.2, "LDA": -2.7, "PBE0": -2.2, "ωB97M-V": -2.1, "Hartree–Fock": -1.6, "MP2": -2.2, "CCSD(T)": -2.1}, {"member": "S", "r²SCAN": -3.0, "LDA": -3.5, "PBE0": -2.9, "ωB97M-V": -2.9, "Hartree–Fock": -2.3, "MP2": -3.1, "CCSD(T)": -2.9}, {"member": "Cl", "r²SCAN": -2.3, "LDA": -2.8, "PBE0": -2.2, "ωB97M-V": -2.1, "Hartree–Fock": -1.6, "MP2": -2.3, "CCSD(T)": -2.1}, {"member": "Ar", "r²SCAN": -0.5, "LDA": -1.1, "PBE0": -0.5, "ωB97M-V": -0.4, "Hartree–Fock": 0.1, "MP2": -0.5, "CCSD(T)": -0.4}, {"member": "K", "r²SCAN": -0.4, "LDA": -0.9, "PBE0": -0.4, "ωB97M-V": -0.2, "Hartree–Fock": 0.5, "MP2": -0.3, "CCSD(T)": -0.1}, {"member": "Ca", "r²SCAN": -1.0, "LDA": -1.5, "PBE0": -0.9, "ωB97M-V": -0.7, "Hartree–Fock": 0.0, "MP2": -0.8, "CCSD(T)": -0.6}, {"member": "Ti", "r²SCAN": -2.8, "LDA": -3.4, "PBE0": -2.8, "ωB97M-V": -2.6, "Hartree–Fock": -1.8, "MP2": -2.8, "CCSD(T)": -2.5}, {"member": "V", "r²SCAN": -3.3, "LDA": -3.9, "PBE0": -3.3, "ωB97M-V": -3.2, "Hartree–Fock": -2.3, "MP2": -3.5, "CCSD(T)": -3.2}, {"member": "Mn", "r²SCAN": -4.0, "LDA": -4.6, "PBE0": -3.9, "ωB97M-V": -3.7, "Hartree–Fock": -2.3, "MP2": -4.0, "CCSD(T)": -3.6}, {"member": "Fe", "r²SCAN": -4.8, "LDA": -5.3, "PBE0": -4.6, "ωB97M-V": -4.4, "Hartree–Fock": -3.4, "MP2": -4.8, "CCSD(T)": -4.4}, {"member": "Co", "r²SCAN": -5.1, "LDA": -5.7, "PBE0": -4.9, "ωB97M-V": -4.8, "Hartree–Fock": -3.7, "MP2": -4.9, "CCSD(T)": -4.6}, {"member": "Ni", "r²SCAN": -5.4, "LDA": -5.8, "PBE0": -5.3, "ωB97M-V": -5.1, "Hartree–Fock": -4.3, "MP2": -5.2, "CCSD(T)": -5.0}, {"member": "Cu", "r²SCAN": -4.9, "LDA": -5.3, "PBE0": -4.8, "ωB97M-V": -4.7, "Hartree–Fock": -4.3, "MP2": -4.7, "CCSD(T)": -4.6}, {"member": "Zn", "r²SCAN": -4.2, "LDA": -4.5, "PBE0": -4.0, "ωB97M-V": -3.9, "Hartree–Fock": -3.6, "MP2": -4.1, "CCSD(T)": -3.9}, {"member": "Ga", "r²SCAN": -4.4, "LDA": -4.7, "PBE0": -4.3, "ωB97M-V": -4.2, "Hartree–Fock": -4.0, "MP2": -4.4, "CCSD(T)": -4.2}, {"member": "Ge", "r²SCAN": -4.5, "LDA": -4.8, "PBE0": -4.4, "ωB97M-V": -4.3, "Hartree–Fock": -4.0, "MP2": -4.6, "CCSD(T)": -4.4}, {"member": "As", "r²SCAN": -4.4, "LDA": -4.8, "PBE0": -4.3, "ωB97M-V": -4.3, "Hartree–Fock": -3.9, "MP2": -4.5, "CCSD(T)": -4.3}, {"member": "Se", "r²SCAN": -4.6, "LDA": -5.0, "PBE0": -4.6, "ωB97M-V": -4.5, "Hartree–Fock": -4.1, "MP2": -4.8, "CCSD(T)": -4.6}, {"member": "Br", "r²SCAN": -3.7, "LDA": -4.1, "PBE0": -3.6, "ωB97M-V": -3.5, "Hartree–Fock": -3.2, "MP2": -3.7, "CCSD(T)": -3.5}, {"member": "Kr", "r²SCAN": -2.0, "LDA": -2.4, "PBE0": -2.0, "ωB97M-V": -1.9, "Hartree–Fock": -1.5, "MP2": -2.0, "CCSD(T)": -1.9}, {"member": "Rb", "r²SCAN": -1.5, "LDA": -1.9, "PBE0": -1.5, "ωB97M-V": -1.4, "Hartree–Fock": -0.9, "MP2": -1.5, "CCSD(T)": -1.4}, {"member": "Sr", "r²SCAN": -1.6, "LDA": -1.9, "PBE0": -1.5, "ωB97M-V": -1.3, "Hartree–Fock": -0.9, "MP2": -1.4, "CCSD(T)": -1.3}, {"member": "Y", "r²SCAN": -1.9, "LDA": -2.3, "PBE0": -1.9, "ωB97M-V": -1.7, "Hartree–Fock": -1.3, "MP2": -1.8, "CCSD(T)": -1.6}, {"member": "Zr", "r²SCAN": -2.2, "LDA": -2.7, "PBE0": -2.3, "ωB97M-V": -2.1, "Hartree–Fock": -1.7, "MP2": -2.3, "CCSD(T)": -2.0}, {"member": "Nb", "r²SCAN": -2.3, "LDA": -2.8, "PBE0": -2.4, "ωB97M-V": -2.3, "Hartree–Fock": -1.7, "MP2": -2.4, "CCSD(T)": -2.3}, {"member": "Mo", "r²SCAN": -2.3, "LDA": -2.9, "PBE0": -2.4, "ωB97M-V": -2.4, "Hartree–Fock": -1.4, "MP2": -2.4, "CCSD(T)": -2.2}, {"member": "Tc", "r²SCAN": -2.6, "LDA": -3.3, "PBE0": -2.7, "ωB97M-V": -2.6, "Hartree–Fock": -1.7, "MP2": -2.7, "CCSD(T)": -2.4}, {"member": "Ru", "r²SCAN": -2.6, "LDA": -3.2, "PBE0": -2.6, "ωB97M-V": -2.5, "Hartree–Fock": -1.6, "MP2": -2.6, "CCSD(T)": -2.4}, {"member": "Rh", "r²SCAN": -2.3, "LDA": -2.9, "PBE0": -2.3, "ωB97M-V": -2.2, "Hartree–Fock": -1.4, "MP2": -2.1, "CCSD(T)": -2.0}, {"member": "Pd", "r²SCAN": -1.7, "LDA": -2.1, "PBE0": -1.5, "ωB97M-V": -1.4, "Hartree–Fock": -1.0, "MP2": -1.4, "CCSD(T)": -1.3}, {"member": "Ag", "r²SCAN": -0.7, "LDA": -1.1, "PBE0": -0.5, "ωB97M-V": -0.4, "Hartree–Fock": 0.1, "MP2": -0.5, "CCSD(T)": -0.3}, {"member": "Cd", "r²SCAN": 0.1, "LDA": -0.3, "PBE0": 0.2, "ωB97M-V": 0.3, "Hartree–Fock": 0.8, "MP2": 0.1, "CCSD(T)": 0.3}, {"member": "In", "r²SCAN": -0.1, "LDA": -0.5, "PBE0": -0.1, "ωB97M-V": 0.1, "Hartree–Fock": 0.5, "MP2": -0.1, "CCSD(T)": 0.1}, {"member": "Sn", "r²SCAN": -0.3, "LDA": -0.8, "PBE0": -0.3, "ωB97M-V": -0.2, "Hartree–Fock": 0.3, "MP2": -0.3, "CCSD(T)": -0.2}, {"member": "Sb", "r²SCAN": -0.5, "LDA": -1.0, "PBE0": -0.5, "ωB97M-V": -0.4, "Hartree–Fock": 0.1, "MP2": -0.5, "CCSD(T)": -0.4}, {"member": "Te", "r²SCAN": -1.0, "LDA": -1.5, "PBE0": -1.0, "ωB97M-V": -0.9, "Hartree–Fock": -0.3, "MP2": -1.1, "CCSD(T)": -0.9}, {"member": "I", "r²SCAN": -0.5, "LDA": -1.0, "PBE0": -0.5, "ωB97M-V": -0.4, "Hartree–Fock": 0.1, "MP2": -0.6, "CCSD(T)": -0.4}, {"member": "Xe", "r²SCAN": 0.5, "LDA": 0.0, "PBE0": 0.5, "ωB97M-V": 0.6, "Hartree–Fock": 1.2, "MP2": 0.5, "CCSD(T)": 0.6}, {"member": "Cs", "r²SCAN": 0.4, "LDA": -0.1, "PBE0": 0.5, "ωB97M-V": 0.6, "Hartree–Fock": 1.3, "MP2": 0.7, "CCSD(T)": 0.8}, {"member": "Ba", "r²SCAN": -0.3, "LDA": -0.7, "PBE0": -0.2, "ωB97M-V": 0.0, "Hartree–Fock": 0.7, "MP2": 0.1, "CCSD(T)": 0.2}, {"member": "La", "r²SCAN": -1.3, "LDA": -1.8, "PBE0": -1.2, "ωB97M-V": -1.1, "Hartree–Fock": 0.0, "MP2": -1.0, "CCSD(T)": -0.7}, {"member": "Lu", "r²SCAN": -6.6, "LDA": -6.9, "PBE0": -6.5, "ωB97M-V": -6.3, "Hartree–Fock": -6.0, "MP2": -6.7, "CCSD(T)": -6.4}, {"member": "Hf", "r²SCAN": -6.4, "LDA": -6.7, "PBE0": -6.3, "ωB97M-V": -6.1, "Hartree–Fock": -5.8, "MP2": -6.5, "CCSD(T)": -6.2}, {"member": "Ta", "r²SCAN": -6.3, "LDA": -6.7, "PBE0": -6.2, "ωB97M-V": -6.0, "Hartree–Fock": -5.7, "MP2": -6.4, "CCSD(T)": -6.1}, {"member": "W", "r²SCAN": -5.8, "LDA": -6.3, "PBE0": -5.8, "ωB97M-V": -5.7, "Hartree–Fock": -5.0, "MP2": -6.0, "CCSD(T)": -5.8}, {"member": "Re", "r²SCAN": -5.6, "LDA": -6.1, "PBE0": -5.6, "ωB97M-V": -5.4, "Hartree–Fock": -4.7, "MP2": -5.3, "CCSD(T)": -5.1}, {"member": "Os", "r²SCAN": -5.4, "LDA": -6.0, "PBE0": -5.4, "ωB97M-V": -5.3, "Hartree–Fock": -4.5, "MP2": -5.2, "CCSD(T)": -5.0}, {"member": "Ir", "r²SCAN": -5.1, "LDA": -5.6, "PBE0": -5.0, "ωB97M-V": -4.9, "Hartree–Fock": -4.2, "MP2": -4.9, "CCSD(T)": -4.7}, {"member": "Pt", "r²SCAN": -4.4, "LDA": -4.9, "PBE0": -4.4, "ωB97M-V": -4.3, "Hartree–Fock": -3.6, "MP2": -4.4, "CCSD(T)": -4.2}, {"member": "Au", "r²SCAN": -3.3, "LDA": -3.7, "PBE0": -3.1, "ωB97M-V": -3.0, "Hartree–Fock": -2.5, "MP2": -3.1, "CCSD(T)": -2.9}, {"member": "Hg", "r²SCAN": -2.0, "LDA": -2.4, "PBE0": -1.9, "ωB97M-V": -1.8, "Hartree–Fock": -1.4, "MP2": -1.8, "CCSD(T)": -1.7}, {"member": "Tl", "r²SCAN": -1.9, "LDA": -2.3, "PBE0": -1.9, "ωB97M-V": -1.7, "Hartree–Fock": -1.3, "MP2": -1.9, "CCSD(T)": -1.7}, {"member": "Bi", "r²SCAN": -1.8, "LDA": -2.3, "PBE0": -1.8, "ωB97M-V": -1.7, "Hartree–Fock": -1.2, "MP2": -1.9, "CCSD(T)": -1.7}], "agreement": {"margin": 0.5, "all methods but Hartree–Fock": {"on_each_member's_sign": {"agree": 54, "disagree": 0, "too_close_to_tell": 13}, "on_each_pair's_order": {"agree": 1818, "disagree": 0, "too_close_to_tell": 393}}, "all methods": {"on_each_member's_sign": {"agree": 48, "disagree": 1, "too_close_to_tell": 18}, "on_each_pair's_order": {"agree": 1762, "disagree": 2, "too_close_to_tell": 447}}, "LDA against r²SCAN": {"on_each_member's_sign": {"agree": 55, "disagree": 0, "too_close_to_tell": 12}, "on_each_pair's_order": {"agree": 1865, "disagree": 0, "too_close_to_tell": 346}, "mean_difference": -0.466, "mean_absolute_difference_as_percent_of_the_mean_size": 16.6, "mean_absolute_difference_in_changes_between_members_as_percent_of_their_mean_size": 4.8}, "PBE0 against r²SCAN": {"on_each_member's_sign": {"agree": 54, "disagree": 0, "too_close_to_tell": 13}, "on_each_pair's_order": {"agree": 1868, "disagree": 0, "too_close_to_tell": 343}, "mean_difference": 0.0388, "mean_absolute_difference_as_percent_of_the_mean_size": 2.0, "mean_absolute_difference_in_changes_between_members_as_percent_of_their_mean_size": 3.5}, "ωB97M-V against r²SCAN": {"on_each_member's_sign": {"agree": 54, "disagree": 0, "too_close_to_tell": 13}, "on_each_pair's_order": {"agree": 1858, "disagree": 0, "too_close_to_tell": 353}, "mean_difference": 0.157, "mean_absolute_difference_as_percent_of_the_mean_size": 5.7, "mean_absolute_difference_in_changes_between_members_as_percent_of_their_mean_size": 4.8}, "MP2 against r²SCAN": {"on_each_member's_sign": {"agree": 54, "disagree": 0, "too_close_to_tell": 13}, "on_each_pair's_order": {"agree": 1848, "disagree": 0, "too_close_to_tell": 363}, "mean_difference": 0.0373, "mean_absolute_difference_as_percent_of_the_mean_size": 3.6, "mean_absolute_difference_in_changes_between_members_as_percent_of_their_mean_size": 6.4}, "CCSD(T) against r²SCAN": {"on_each_member's_sign": {"agree": 54, "disagree": 0, "too_close_to_tell": 13}, "on_each_pair's_order": {"agree": 1841, "disagree": 0, "too_close_to_tell": 370}, "mean_difference": 0.212, "mean_absolute_difference_as_percent_of_the_mean_size": 7.7, "mean_absolute_difference_in_changes_between_members_as_percent_of_their_mean_size": 6.8}, "Hartree–Fock against r²SCAN": {"on_each_member's_sign": {"agree": 48, "disagree": 0, "too_close_to_tell": 19}, "on_each_pair's_order": {"agree": 1793, "disagree": 1, "too_close_to_tell": 417}, "mean_difference": 0.697, "mean_absolute_difference_as_percent_of_the_mean_size": 24.8, "mean_absolute_difference_in_changes_between_members_as_percent_of_their_mean_size": 13.0}}}, {"quantity": "the closest approach at 1000 eV, in Å", "methods_and_checks": [{"for": ["H", "He", "Li", "Be", "B", "C", "N", "O", "F", "Ne", "Na", "Mg", "Al", "Si", "P", "S", "Cl", "Ar", "K", "Ca", "Ti", "V", "Mn", "Fe", "Co", "Ni", "Cu", "Zn", "Ga", "Ge", "As", "Se", "Br", "Kr", "Rb", "Sr", "Y", "Zr", "Nb", "Mo", "Ru", "Rh", "Pd", "Ag", "Cd", "In", "Sn", "Sb", "Te", "I", "Xe", "Cs", "Ba", "La", "Lu", "Hf", "Ta", "W", "Re", "Os", "Ir", "Pt", "Au", "Hg", "Tl", "Bi"], "about": "All-electron calculations in PySCF, spin-unrestricted, with scalar relativity (spin-free X2C), Gaussian nuclei, density fitting and no spin–orbit coupling. The basis is Dyall's uncontracted all-electron triple-zeta one, to which we added even-tempered diffuse functions, and d and f functions in its gaps. It has no counterpoise correction. Of the functionals, r²SCAN is the main one, and only ωB97M-V has a term for dispersion. At each distance r²SCAN searched the spins and the numbers of filled σ, π, δ and φ orbitals, in the like double-zeta basis, with real orbitals and the symmetry C2v. It moved one electron at a time, tried the neighbouring distances' configurations and orbitals, and tried opposite spins on the two atoms. The other methods ranked up to twelve of its configurations within 2 eV of its lowest, in that basis. Its own lowest few and each of theirs were then run in the triple-zeta basis, where each method gives its lowest. They all start from r²SCAN's orbitals, so they can miss a state that it puts higher or lacks, as where Hartree–Fock would part the two spins further, or slide into another of the same symmetry. No solution's stability was tested, so one may be a saddle point, and too high. For each free atom, up to eight within 2 eV were run in every method. A d-block atom was also run from every high-spin filling of its s and d orbitals, and of their hybrids. Under about 100 eV, Hartree–Fock then made a like search of its own for the pair, and gives the lower of its two results. MP2 and CCSD(T) weren't run on that search's states. The turning point of a head-on collision with that energy in the centre-of-mass frame, by interpolating each method's energies. MP2 and CCSD(T) freeze the inner shells of heavy pairs. Hartree–Fock has no correlation, so it's also tallied apart. Pairs of noble gases missed our check against 26 curves of 14 pairs, which were fitted to the scattering of fast beams between 1954 and 1974, and mostly come from one review (Leonas, Sov. Phys. Usp. 15, 266 (1973)). At the middles of those curves, from 0.4 to 78 eV, r²SCAN's closest approach is off by a mean 5.4% (the mark was 5%, the signed mean is +3.7% and the worst 13%), CCSD(T)'s by 5.4% and the ZBL formula's by 9.7%. In its changes between pairs, of a mean 0.61 Å, r²SCAN is off by 21% (the mark was a third), with the right sign in 219 of the 222 over 0.1 Å. Other pairs are unchecked."}, {"for": ["Tc"], "about": "All-electron calculations in PySCF, spin-unrestricted, with scalar relativity (spin-free X2C), Gaussian nuclei, density fitting and no spin–orbit coupling. The basis is Dyall's uncontracted all-electron triple-zeta one, to which we added even-tempered diffuse functions, and d and f functions in its gaps. It has no counterpoise correction. Of the functionals, r²SCAN is the main one, and only ωB97M-V has a term for dispersion. At each distance r²SCAN searched the spins and the numbers of filled σ, π, δ and φ orbitals, in the like double-zeta basis, with real orbitals and the symmetry C2v. It moved one electron at a time, tried the neighbouring distances' configurations and orbitals, and tried opposite spins on the two atoms. The other methods ranked up to twelve of its configurations within 2 eV of its lowest, in that basis. Its own lowest few and each of theirs were then run in the triple-zeta basis, where each method gives its lowest. They all start from r²SCAN's orbitals, so they can miss a state that it puts higher or lacks, as where Hartree–Fock would part the two spins further, or slide into another of the same symmetry. No solution's stability was tested, so one may be a saddle point, and too high. For each free atom, up to eight within 2 eV were run in every method. A d-block atom was also run from every high-spin filling of its s and d orbitals, and of their hybrids. Under about 100 eV, Hartree–Fock then made a like search of its own for the pair, and gives the lower of its two results. MP2 and CCSD(T) weren't run on that search's states. Since r²SCAN doesn't keep Tc's d⁵s², every method, with MP2 and CCSD(T), was also run under about 15 eV from the free atoms' Hartree–Fock orbitals, with Tc in that state and any spins opposed, and gives its lowest result. The turning point of a head-on collision with that energy in the centre-of-mass frame, by interpolating each method's energies. MP2 and CCSD(T) freeze the inner shells of heavy pairs. Hartree–Fock has no correlation, so it's also tallied apart. Pairs of noble gases missed our check against 26 curves of 14 pairs, which were fitted to the scattering of fast beams between 1954 and 1974, and mostly come from one review (Leonas, Sov. Phys. Usp. 15, 266 (1973)). At the middles of those curves, from 0.4 to 78 eV, r²SCAN's closest approach is off by a mean 5.4% (the mark was 5%, the signed mean is +3.7% and the worst 13%), CCSD(T)'s by 5.4% and the ZBL formula's by 9.7%. In its changes between pairs, of a mean 0.61 Å, r²SCAN is off by 21% (the mark was a third), with the right sign in 219 of the 222 over 0.1 Å. Other pairs are unchecked."}], "members": [{"member": "H", "r²SCAN": 0.197, "LDA": 0.197, "PBE0": 0.197, "ωB97M-V": 0.197, "Hartree–Fock": 0.197, "MP2": 0.197, "CCSD(T)": 0.197}, {"member": "He", "r²SCAN": 0.278, "LDA": 0.278, "PBE0": 0.278, "ωB97M-V": 0.278, "Hartree–Fock": 0.279, "MP2": 0.278, "CCSD(T)": 0.278}, {"member": "Li", "r²SCAN": 0.328, "LDA": 0.328, "PBE0": 0.328, "ωB97M-V": 0.328, "Hartree–Fock": 0.328, "MP2": 0.328, "CCSD(T)": 0.328}, {"member": "Be", "r²SCAN": 0.363, "LDA": 0.363, "PBE0": 0.363, "ωB97M-V": 0.363, "Hartree–Fock": 0.363, "MP2": 0.363, "CCSD(T)": 0.363}, {"member": "B", "r²SCAN": 0.392, "LDA": 0.391, "PBE0": 0.392, "ωB97M-V": 0.392, "Hartree–Fock": 0.392, "MP2": 0.392, "CCSD(T)": 0.392}, {"member": "C", "r²SCAN": 0.417, "LDA": 0.417, "PBE0": 0.417, "ωB97M-V": 0.418, "Hartree–Fock": 0.418, "MP2": 0.417, "CCSD(T)": 0.417}, {"member": "N", "r²SCAN": 0.44, "LDA": 0.439, "PBE0": 0.44, "ωB97M-V": 0.44, "Hartree–Fock": 0.441, "MP2": 0.441, "CCSD(T)": 0.441}, {"member": "O", "r²SCAN": 0.459, "LDA": 0.458, "PBE0": 0.459, "ωB97M-V": 0.459, "Hartree–Fock": 0.46, "MP2": 0.46, "CCSD(T)": 0.46}, {"member": "F", "r²SCAN": 0.477, "LDA": 0.476, "PBE0": 0.476, "ωB97M-V": 0.477, "Hartree–Fock": 0.477, "MP2": 0.477, "CCSD(T)": 0.477}, {"member": "Ne", "r²SCAN": 0.492, "LDA": 0.491, "PBE0": 0.492, "ωB97M-V": 0.492, "Hartree–Fock": 0.493, "MP2": 0.493, "CCSD(T)": 0.493}, {"member": "Na", "r²SCAN": 0.506, "LDA": 0.505, "PBE0": 0.505, "ωB97M-V": 0.506, "Hartree–Fock": 0.506, "MP2": 0.506, "CCSD(T)": 0.506}, {"member": "Mg", "r²SCAN": 0.517, "LDA": 0.516, "PBE0": 0.517, "ωB97M-V": 0.517, "Hartree–Fock": 0.518, "MP2": 0.518, "CCSD(T)": 0.518}, {"member": "Al", "r²SCAN": 0.528, "LDA": 0.527, "PBE0": 0.528, "ωB97M-V": 0.528, "Hartree–Fock": 0.529, "MP2": 0.528, "CCSD(T)": 0.529}, {"member": "Si", "r²SCAN": 0.539, "LDA": 0.538, "PBE0": 0.539, "ωB97M-V": 0.539, "Hartree–Fock": 0.54, "MP2": 0.539, "CCSD(T)": 0.539}, {"member": "P", "r²SCAN": 0.551, "LDA": 0.55, "PBE0": 0.551, "ωB97M-V": 0.551, "Hartree–Fock": 0.552, "MP2": 0.551, "CCSD(T)": 0.551}, {"member": "S", "r²SCAN": 0.562, "LDA": 0.56, "PBE0": 0.562, "ωB97M-V": 0.562, "Hartree–Fock": 0.563, "MP2": 0.562, "CCSD(T)": 0.562}, {"member": "Cl", "r²SCAN": 0.572, "LDA": 0.571, "PBE0": 0.572, "ωB97M-V": 0.573, "Hartree–Fock": 0.574, "MP2": 0.573, "CCSD(T)": 0.573}, {"member": "Ar", "r²SCAN": 0.583, "LDA": 0.582, "PBE0": 0.583, "ωB97M-V": 0.583, "Hartree–Fock": 0.584, "MP2": 0.584, "CCSD(T)": 0.584}, {"member": "K", "r²SCAN": 0.591, "LDA": 0.589, "PBE0": 0.591, "ωB97M-V": 0.591, "Hartree–Fock": 0.592, "MP2": 0.591, "CCSD(T)": 0.592}, {"member": "Ca", "r²SCAN": 0.596, "LDA": 0.595, "PBE0": 0.596, "ωB97M-V": 0.597, "Hartree–Fock": 0.598, "MP2": 0.597, "CCSD(T)": 0.597}, {"member": "Ti", "r²SCAN": 0.602, "LDA": 0.601, "PBE0": 0.602, "ωB97M-V": 0.602, "Hartree–Fock": 0.603, "MP2": 0.603, "CCSD(T)": 0.603}, {"member": "V", "r²SCAN": 0.604, "LDA": 0.603, "PBE0": 0.604, "ωB97M-V": 0.604, "Hartree–Fock": 0.605, "MP2": 0.604, "CCSD(T)": 0.604}, {"member": "Mn", "r²SCAN": 0.607, "LDA": 0.606, "PBE0": 0.607, "ωB97M-V": 0.607, "Hartree–Fock": 0.608, "MP2": 0.607, "CCSD(T)": 0.607}, {"member": "Fe", "r²SCAN": 0.608, "LDA": 0.607, "PBE0": 0.608, "ωB97M-V": 0.609, "Hartree–Fock": 0.609, "MP2": 0.609, "CCSD(T)": 0.609}, {"member": "Co", "r²SCAN": 0.61, "LDA": 0.609, "PBE0": 0.61, "ωB97M-V": 0.61, "Hartree–Fock": 0.611}, {"member": "Ni", "r²SCAN": 0.613, "LDA": 0.612, "PBE0": 0.613, "ωB97M-V": 0.613, "Hartree–Fock": 0.614}, {"member": "Cu", "r²SCAN": 0.618, "LDA": 0.617, "PBE0": 0.617, "ωB97M-V": 0.618, "Hartree–Fock": 0.618}, {"member": "Zn", "r²SCAN": 0.623, "LDA": 0.623, "PBE0": 0.623, "ωB97M-V": 0.624, "Hartree–Fock": 0.624}, {"member": "Ga", "r²SCAN": 0.63, "LDA": 0.629, "PBE0": 0.63, "ωB97M-V": 0.63, "Hartree–Fock": 0.63}, {"member": "Ge", "r²SCAN": 0.636, "LDA": 0.635, "PBE0": 0.636, "ωB97M-V": 0.636, "Hartree–Fock": 0.637}, {"member": "As", "r²SCAN": 0.645, "LDA": 0.643, "PBE0": 0.644, "ωB97M-V": 0.645, "Hartree–Fock": 0.645}, {"member": "Se", "r²SCAN": 0.653, "LDA": 0.652, "PBE0": 0.653, "ωB97M-V": 0.653, "Hartree–Fock": 0.654}, {"member": "Br", "r²SCAN": 0.662, "LDA": 0.66, "PBE0": 0.661, "ωB97M-V": 0.662, "Hartree–Fock": 0.663, "MP2": 0.662, "CCSD(T)": 0.662}, {"member": "Kr", "r²SCAN": 0.671, "LDA": 0.669, "PBE0": 0.67, "ωB97M-V": 0.671, "Hartree–Fock": 0.672, "MP2": 0.671, "CCSD(T)": 0.671}, {"member": "Rb", "r²SCAN": 0.677, "LDA": 0.676, "PBE0": 0.677, "ωB97M-V": 0.678, "Hartree–Fock": 0.679, "MP2": 0.678, "CCSD(T)": 0.678}, {"member": "Sr", "r²SCAN": 0.683, "LDA": 0.682, "PBE0": 0.683, "ωB97M-V": 0.683, "Hartree–Fock": 0.684, "MP2": 0.684, "CCSD(T)": 0.684}, {"member": "Y", "r²SCAN": 0.687, "LDA": 0.686, "PBE0": 0.687, "ωB97M-V": 0.688, "Hartree–Fock": 0.689, "MP2": 0.688, "CCSD(T)": 0.688}, {"member": "Zr", "r²SCAN": 0.691, "LDA": 0.69, "PBE0": 0.691, "ωB97M-V": 0.691, "Hartree–Fock": 0.692, "MP2": 0.691, "CCSD(T)": 0.692}, {"member": "Nb", "r²SCAN": 0.694, "LDA": 0.693, "PBE0": 0.694, "ωB97M-V": 0.694, "Hartree–Fock": 0.695, "MP2": 0.694, "CCSD(T)": 0.695}, {"member": "Mo", "r²SCAN": 0.697, "LDA": 0.695, "PBE0": 0.696, "ωB97M-V": 0.697, "Hartree–Fock": 0.698, "MP2": 0.697, "CCSD(T)": 0.697}, {"member": "Tc", "r²SCAN": 0.698, "LDA": 0.697, "PBE0": 0.698, "ωB97M-V": 0.698, "Hartree–Fock": 0.7, "MP2": 0.699, "CCSD(T)": 0.699}, {"member": "Ru", "r²SCAN": 0.7, "LDA": 0.698, "PBE0": 0.7, "ωB97M-V": 0.7, "Hartree–Fock": 0.701, "MP2": 0.7, "CCSD(T)": 0.7}, {"member": "Rh", "r²SCAN": 0.702, "LDA": 0.701, "PBE0": 0.702, "ωB97M-V": 0.702, "Hartree–Fock": 0.703}, {"member": "Pd", "r²SCAN": 0.705, "LDA": 0.703, "PBE0": 0.705, "ωB97M-V": 0.705, "Hartree–Fock": 0.706}, {"member": "Ag", "r²SCAN": 0.709, "LDA": 0.708, "PBE0": 0.709, "ωB97M-V": 0.709, "Hartree–Fock": 0.71}, {"member": "Cd", "r²SCAN": 0.714, "LDA": 0.712, "PBE0": 0.713, "ωB97M-V": 0.714, "Hartree–Fock": 0.715}, {"member": "In", "r²SCAN": 0.717, "LDA": 0.716, "PBE0": 0.717, "ωB97M-V": 0.718, "Hartree–Fock": 0.719}, {"member": "Sn", "r²SCAN": 0.721, "LDA": 0.719, "PBE0": 0.72, "ωB97M-V": 0.721, "Hartree–Fock": 0.723}, {"member": "Sb", "r²SCAN": 0.724, "LDA": 0.722, "PBE0": 0.724, "ωB97M-V": 0.725, "Hartree–Fock": 0.727}, {"member": "Te", "r²SCAN": 0.727, "LDA": 0.726, "PBE0": 0.727, "ωB97M-V": 0.728, "Hartree–Fock": 0.73, "MP2": 0.728, "CCSD(T)": 0.728}, {"member": "I", "r²SCAN": 0.731, "LDA": 0.729, "PBE0": 0.731, "ωB97M-V": 0.731, "Hartree–Fock": 0.733}, {"member": "Xe", "r²SCAN": 0.734, "LDA": 0.732, "PBE0": 0.734, "ωB97M-V": 0.734, "Hartree–Fock": 0.737}, {"member": "Cs", "r²SCAN": 0.735, "LDA": 0.732, "PBE0": 0.735, "ωB97M-V": 0.735, "Hartree–Fock": 0.738, "MP2": 0.736, "CCSD(T)": 0.737}, {"member": "Ba", "r²SCAN": 0.734, "LDA": 0.732, "PBE0": 0.734, "ωB97M-V": 0.735, "Hartree–Fock": 0.738, "MP2": 0.735, "CCSD(T)": 0.736}, {"member": "La", "r²SCAN": 0.731, "LDA": 0.729, "PBE0": 0.731, "ωB97M-V": 0.732, "Hartree–Fock": 0.736, "MP2": 0.733, "CCSD(T)": 0.734}, {"member": "Lu", "r²SCAN": 0.723, "LDA": 0.722, "PBE0": 0.723, "ωB97M-V": 0.724, "Hartree–Fock": 0.724}, {"member": "Hf", "r²SCAN": 0.727, "LDA": 0.726, "PBE0": 0.727, "ωB97M-V": 0.727, "Hartree–Fock": 0.727}, {"member": "Ta", "r²SCAN": 0.73, "LDA": 0.729, "PBE0": 0.73, "ωB97M-V": 0.731, "Hartree–Fock": 0.731}, {"member": "W", "r²SCAN": 0.734, "LDA": 0.733, "PBE0": 0.734, "ωB97M-V": 0.734, "Hartree–Fock": 0.735}, {"member": "Re", "r²SCAN": 0.737, "LDA": 0.736, "PBE0": 0.737, "ωB97M-V": 0.738, "Hartree–Fock": 0.738}, {"member": "Os", "r²SCAN": 0.741, "LDA": 0.739, "PBE0": 0.741, "ωB97M-V": 0.741, "Hartree–Fock": 0.742}, {"member": "Ir", "r²SCAN": 0.744, "LDA": 0.743, "PBE0": 0.744, "ωB97M-V": 0.744, "Hartree–Fock": 0.745}, {"member": "Pt", "r²SCAN": 0.748, "LDA": 0.747, "PBE0": 0.748, "ωB97M-V": 0.748, "Hartree–Fock": 0.749}, {"member": "Au", "r²SCAN": 0.754, "LDA": 0.753, "PBE0": 0.754, "ωB97M-V": 0.754, "Hartree–Fock": 0.755}, {"member": "Hg", "r²SCAN": 0.76, "LDA": 0.758, "PBE0": 0.759, "ωB97M-V": 0.76, "Hartree–Fock": 0.761}, {"member": "Tl", "r²SCAN": 0.764, "LDA": 0.763, "PBE0": 0.764, "ωB97M-V": 0.765, "Hartree–Fock": 0.766}, {"member": "Bi", "r²SCAN": 0.773, "LDA": 0.771, "PBE0": 0.773, "ωB97M-V": 0.773, "Hartree–Fock": 0.775}], "agreement": {"margin": 0.005, "all methods but Hartree–Fock": {"on_each_member's_sign": {"agree": 67, "disagree": 0}, "on_each_pair's_order": {"agree": 2134, "disagree": 0, "too_close_to_tell": 77}}, "all methods": {"on_each_member's_sign": {"agree": 67, "disagree": 0}, "on_each_pair's_order": {"agree": 2125, "disagree": 0, "too_close_to_tell": 86}}, "LDA against r²SCAN": {"on_each_member's_sign": {"agree": 67, "disagree": 0}, "on_each_pair's_order": {"agree": 2136, "disagree": 0, "too_close_to_tell": 75}, "mean_difference": -0.00121, "mean_absolute_difference_as_percent_of_the_mean_size": 0.2, "mean_absolute_difference_in_changes_between_members_as_percent_of_their_mean_size": 0.5}, "PBE0 against r²SCAN": {"on_each_member's_sign": {"agree": 67, "disagree": 0}, "on_each_pair's_order": {"agree": 2137, "disagree": 0, "too_close_to_tell": 74}, "mean_difference": -0.000149, "mean_absolute_difference_as_percent_of_the_mean_size": 0.0, "mean_absolute_difference_in_changes_between_members_as_percent_of_their_mean_size": 0.2}, "ωB97M-V against r²SCAN": {"on_each_member's_sign": {"agree": 67, "disagree": 0}, "on_each_pair's_order": {"agree": 2137, "disagree": 0, "too_close_to_tell": 74}, "mean_difference": 0.000239, "mean_absolute_difference_as_percent_of_the_mean_size": 0.0, "mean_absolute_difference_in_changes_between_members_as_percent_of_their_mean_size": 0.3}, "MP2 against r²SCAN": {"on_each_member's_sign": {"agree": 38, "disagree": 0}, "on_each_pair's_order": {"agree": 685, "disagree": 0, "too_close_to_tell": 18}, "mean_difference": 0.000474, "mean_absolute_difference_as_percent_of_the_mean_size": 0.1, "mean_absolute_difference_in_changes_between_members_as_percent_of_their_mean_size": 0.4}, "CCSD(T) against r²SCAN": {"on_each_member's_sign": {"agree": 38, "disagree": 0}, "on_each_pair's_order": {"agree": 683, "disagree": 0, "too_close_to_tell": 20}, "mean_difference": 0.000658, "mean_absolute_difference_as_percent_of_the_mean_size": 0.1, "mean_absolute_difference_in_changes_between_members_as_percent_of_their_mean_size": 0.5}, "Hartree–Fock against r²SCAN": {"on_each_member's_sign": {"agree": 67, "disagree": 0}, "on_each_pair's_order": {"agree": 2128, "disagree": 0, "too_close_to_tell": 83}, "mean_difference": 0.00122, "mean_absolute_difference_as_percent_of_the_mean_size": 0.2, "mean_absolute_difference_in_changes_between_members_as_percent_of_their_mean_size": 0.7}}}]}